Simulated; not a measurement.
{"formula": "C10H15NO", "space_group": "P2_1", "property": "orbital make-up of the electronic states", "method": {"name": "r²SCAN+rVV10, with Löwdin's projections of the states", "program": "our DFT code", "known_error": "In our tests on 61 crystals, our DFT code and VASP agreed within 0.05 eV on a centre and 1 point on a share nine times in ten, but another choice of orbitals often changes a share by 10 to 60% of itself, and typically moves a centre by 0.1 eV, or by 0.3 for an early metal's d and 0.7 for a metal's p."}, "notes": ["Our DFT code projects the states on free atoms' orbitals, made orthogonal by Löwdin's method, and our own script averages over energy, so counts and shares are approximate.", "A shell's centre is the mean energy of the middle 80% of its filled states, over all its element's atoms, and its marks are the means around their 10% and 90% points. Its count includes its share of the bonds, so a formally empty shell has one too.", "What a shell has below the lowest energy that is counted, as in the 2s bands of N, O and F, is left out, so its count can be short.", "Energies are from the valence-band top, and states are counted down to −12 eV. A shell may have gaps between its marks, so its centre is a mean and needn't be a level. Weight in a distant band can pull a mark far out, and the centre too.", "The shares of the highest filled and the lowest empty state are means over any states that are degenerate with them. Those within 0.3 eV can differ, since a flatter band nearby can outweigh that state.", "The rest of the states lies in shells that aren't named, such as most elements' outer s, or in no orbital, as between the atoms.", "The remaining notes are on the crystal's structure and ground state.", "In a crystal of molecules, the gap in r²SCAN+rVV10 was typically 35 to 45% narrower than by G₀W₀ in our tests."], "caution": "The crystal's structure or ground state is in some doubt; see the notes after the results.", "structure": {"cell": {"a": 6.5, "b": 7.009, "c": 9.467, "beta": 94.16}, "sites": [["C", "2a", 0.0502, 0, 0.3054], ["C", "2a", 0.0429, 0.4179, 0.8346], ["C", "2a", 0.1249, 0.5965, 0.6189], ["C", "2a", 0.1584, 0.5808, 0.9168], ["C", "2a", 0.1974, 0.261, 0.8056], ["C", "2a", 0.2235, 0.5277, 0.0612], ["C", "2a", 0.2782, 0.4824, 0.1812], ["C", "2a", 0.3345, 0.236, 0.5669], ["C", "2a", 0.3446, 0.6389, 0.8297], ["C", "2a", 0.3567, 0.3416, 0.7067], ["H", "2a", 0.0797, 0.8631, 0.1041], ["H", "2a", 0.0517, 0.7018, 0.9193], ["H", "2a", 0.1234, 0.8857, 0.3697], ["H", "2a", 0.1113, 0.7522, 0.6211], ["H", "2a", 0.1714, 0.1027, 0.2855], ["H", "2a", 0.1241, 0.5551, 0.5076], ["H", "2a", 0.1148, 0.1397, 0.7556], ["H", "2a", 0.1739, 0.248, 0.5234], ["H", "2a", 0.274, 0.2093, 0.905], ["H", "2a", 0.3309, 0.4395, 0.2867], ["H", "2a", 0.35, 0.7938, 0.8178], ["H", "2a", 0.3632, 0.0845, 0.5886], ["H", "2a", 0.4902, 0.5936, 0.8845], ["H", "2a", 0.5141, 0.3218, 0.7534], ["H", "2a", 0.4761, 0.6941, 0.5844], ["O", "2a", 0.4701, 0.3047, 0.4684], ["N", "2a", 0.3288, 0.5506, 0.689]], "relaxed_in": "r²SCAN+rVV10", "starting_structure": "a measured one from the Crystallography Open Database"}, "values": {"filled_shells": {"C 2p": {"electrons_per_atom": 2.9, "centre_eV": -4.7, "lower_mark_eV": -8.7, "upper_mark_eV": -1.4}, "H 1s": {"electrons_per_atom": 0.7, "centre_eV": -5.38, "lower_mark_eV": -9.8, "upper_mark_eV": -2.1}, "O 2p": {"electrons_per_atom": 4.7, "centre_eV": -3.45, "lower_mark_eV": -7.6, "upper_mark_eV": -0.8}, "N 2p": {"electrons_per_atom": 3.5, "centre_eV": -4.14, "lower_mark_eV": -10.0, "upper_mark_eV": -0.1}}, "shares_within_0.3_eV_of_the_valence_band_top_percent": {"N 2p": 44, "C 2p": 33, "O 2p": 8, "H 1s": 8, "the rest": 6}, "shares_within_0.3_eV_of_the_conduction_band_bottom_percent": {"C 2p": 44, "H 1s": 26, "N 2p": 1, "the rest": 29}, "shares_of_the_highest_filled_state_percent": {"N 2p": 42, "C 2p": 37, "O 2p": 8, "H 1s": 8, "the rest": 6}, "shares_of_the_lowest_empty_state_percent": {"H 1s": 36, "C 2p": 30, "the rest": 33}}, "ground_state": {"method": "r²SCAN+rVV10", "program": "our DFT code", "energy_above_hull_meV_per_atom": 213, "magnetic_order": "none"}, "notes_on_the_results": {"notes": ["The remaining notes are on the crystal's structure and ground state.", "Its volume ends 9% smaller and its cell's a ends 7% shorter than in the measured structure from which it began. The calculation leaves out thermal and zero-point expansion."]}, "run_times": {"this_property": ["Our DFT code, r²SCAN+rVV10 single point with density of states (54 atoms, 48 k-points, 432-point k-mesh for the density of states): 2.1 min on 16 vCPUs (AMD EPYC)."]}}